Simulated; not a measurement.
{"formula": "TlTaOBr4", "space_group": "C2", "property": "effective masses", "method": {"name": "r²SCAN+rVV10 without spin–orbit coupling or phonons, as the bare bands' conductivity masses, averaged over each edge's carriers at 300 K", "program": "The DFT code and BoltzTraP2 26.3.1", "known_error": "In our tests against HSE06 with spin–orbit coupling, r²SCAN's mean masses were 8% off for the electrons of 12 semiconductors and 13% off for the holes of nine, which were mostly too light."}, "notes": ["The layers lie in the bc plane.", "A carrier's mass is the harmonic mean over directions.", "The distance to the next band is the least at one k-point, among the states within 0.1 eV of the edge.", "Spin–orbit coupling on its heavy atoms can change the masses markedly.", "Values are capped at 50 mₑ. A heavier mass is only rough, and the interpolation's noise can make it far too light.", "Coordinates of k are in the reciprocal axes of the conventional cell.", "The remaining notes are on the crystal's structure and ground state.", "The gap of a halide in r²SCAN+rVV10 is typically 25 to 35% too narrow, by our tests."], "structure": {"cell": {"a": 13.166, "b": 3.88, "c": 7.711, "beta": 107.64}, "sites": [["Tl", "2a", 0, 0, 0], ["Ta", "2b", 0, 0.4738, 0.5], ["O", "2b", 0, 0.9977, 0.5], ["Br", "4c", 0.1413, 0.5045, 0.3373], ["Br", "4c", 0.146, 0.504, 0.8059]], "relaxed_in": "r²SCAN+rVV10", "starting_structure": "a calculated one from the Open Quantum Materials Database"}, "values": {"electron_mass_mₑ": 0.85, "electron_masses_by_direction_mₑ": {"along c": 0.38, "along b": 1.1, "normal to the bc plane": "over 50"}, "electron_mass_within_layers_mₑ": 0.57, "electron_density_of_states_mass_mₑ": 2.6, "effective_density_of_conduction_states_at_300_K_per_cm3": 1e+20, "conduction_bottom_at": "zone-boundary point k = (0.5, 0.5, 0)", "distance_to_the_next_conduction_band_eV": 2.31, "hole_mass_mₑ": 0.67, "hole_masses_by_direction_mₑ": {"at 4° from c": 0.31, "at 4° from the normal to the bc plane": 1.4, "along b": 1.9}, "hole_mass_within_layers_mₑ": 0.53, "hole_density_of_states_mass_mₑ": 0.85, "effective_density_of_valence_states_at_300_K_per_cm3": 1.9e+19, "valence_top_at": "zone-boundary point k = (0, 0, 0.5)", "distance_to_the_next_valence_band_eV": 0.59}, "ground_state": {"method": "r²SCAN+rVV10", "program": "dft", "energy_above_hull_meV_per_atom": 0, "magnetic_order": "none"}, "notes_on_the_results": {"notes": ["Electrons, whose edge lies at the zone-boundary point k = (0.5, 0.5, 0): 0.38 mₑ along c, 1.13 along b and 99 normal to the bc plane, with a harmonic mean of 0.85. Within the layers the mass runs from 0.38 mₑ along c to 1.13 along b, with a harmonic mean of 0.57. Their density-of-states mass, with all bands and valleys, is 2.58 mₑ. At the edge's own wavevector, the next band lies 2.44 eV higher. Among the states within 0.1 eV of the edge, that vertical distance falls to about 2.31 eV."]}, "run_times": {"this_property": ["r²SCAN+rVV10 single point with band energies, 2 runs (7 atoms, 60 k-points): 12 s (bands at 1 k-point) and 15 s (bands at 86 k-points) on 4 vCPUs (Intel Xeon).", "r²SCAN+rVV10 single point with band energies, 4 runs (7 atoms, 60 k-points): from 8 s (bands at 296 k-points) to 11 s (bands at 320 k-points) on 16 vCPUs (AMD EPYC), summing to 37 s.", "BoltzTraP2, band interpolation and Boltzmann transport (7 atoms, 2 bands, 605 irreducible k-points): 7 s on 4 vCPUs (AMD EPYC).", "Together these used 12 vCPU-minutes."]}}